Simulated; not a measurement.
{"property": "core-level binding energies and their shifts (XPS)", "surface": "amorphous HfO₂ with 6.7 OH per nm²", "species": "AcOH (acetic acid), adsorbed whole. 1 of its O is bonded to 1 Hf of the surface. It donates 1 hydrogen bond.", "structure_from": "r²SCAN+rVV10 in our DFT code relaxed it, after a search with a learned potential. It's the lowest structure found in which the adsorbate stays whole, and its reactions, which may lead lower, weren't searched for. In that functional it lies at -1.33 eV from the clean slab and the free adsorbate.", "series": ["Core levels after adsorption of the carboxylic acids, RCOOH, on amorphous HfO₂ with 6.7 OH per nm², changing the group R", "Core levels after adsorption of AcOH on hydroxylated amorphous oxides, changing the oxide", "Core levels after adsorption of AcOH on hydroxylated HfO₂, changing its form and face", "Core levels after adsorption of AcOH on amorphous HfO₂, changing how the surface is ended"], "slab": "The slab was cut from a glass that the learned potential PET-MAD-S 1.6 quenched from the melt, and that r²SCAN+rVV10 relaxed to zero stress. Its lower part is held, and carries three split water molecules. That potential placed the water, and annealed the slab, and r²SCAN+rVV10 then chose among several forms. Here its cell has 65 O, 28 Hf, 18 H and 2 C in all, on 1.19 nm², which makes 0.84 of the added species per nm². This is one patch of 1.2 nm² of one glass, whose sites differ from each other and from other patches'.", "definition": "A binding energy is the energy that takes one electron out of that atom's core shell, with the other electrons relaxed and the nuclei held, as in the main line of an X-ray photoelectron spectrum (XPS). It counts from the clean face's vacuum level, with the substrate's own lines held where they are on the clean face, as spectra are aligned in practice. A measured spectrum counts from the sample's Fermi level, and so lies several eV lower, so it's the distances between the lines here, the substrate's included, that compare with one. A shift is this line less the other, so that a positive one is a higher binding energy. Its initial-state part is the change in the depth of the shell's Kohn–Sham level without a hole, and its final-state part is the rest, which is negative where the hole is better screened. Satellites, multiplets and vibrations are left out.", "method": "Plane-wave PAW DFT in VASP 6.6.1, in r²SCAN, HSE06 and PBEsol, all on that one structure, with a cutoff of 450 eV, real-space projectors, Gaussian smearing of 0.05 eV, the Γ point, and the Coulomb kernel cut off across the vacuum. The PAW files are O, Hf_sv_GW, H and C. Each energy is the difference of two self-consistent total energies, with and without the hole (ΔSCF). The hole is spherical and has no spin, and the rest of the core is frozen. The runs have no spin. The electron leaves the slab. Our own classical correction turns the thin slab, with a hole in every cell, into a thick solid with one hole. It treats the hole as a charge in a layered dielectric (after Komsa and Pasquarello, Phys. Rev. Lett. 110, 095505, 2013), whose permittivity is the slab's own answer to a field in r²SCAN. With a hole the bands' fillings are held, with few or no empty bands, so VASP's warnings of too few bands and of their order are expected. The energy is minimised until a step gains under 3 meV, or for at most 16 steps (twice, if those still gain over 30), in PBEsol from the ground state's orbitals, and then in each other functional from the last one's. That aims at the state which grows out of the ground state, though where the hole pulls an empty level down, electrons can drift into it. Charges are Bader's, from critic2, and count the hole's own. They're only a rough guide to a shift, since a hole makes its atom's basin swell, and the border between two atoms of one element moves easily. So a species' gain of Bader electrons overstates what the hole draws from the slab, most of all where its atom is bonded to the surface. A bond here is a distance within about 0.4 Å of the sum of two covalent radii.", "scale": "The calculation gives only differences, so each functional is made to match one measured line of each element, which no shift depends on: O 1s at 539.9 eV in H2O gas (as given by Ozaki et al., 2016); C 1s at 290.84 eV in CH4 gas (as given by Wang and Chong, 2025); Hf 4f7/2 at 14.2 eV from the Fermi level in hafnium (as given by the X-Ray Data Booklet), with HSE06 made to match r²SCAN on HfCl4 gas instead. ", "known_errors": "Our lab check was on OH, water and small molecules on oxides, half of them on TiO₂. r²SCAN missed 14 measured shifts between two lines of one element in one sample by 0.30 eV on average, or 11% of their mean size (HSE06 by 0.31 eV and PBEsol by 0.29 eV), and by 1.1 at most, and had the right sign in 14 of the 14 of 0.2 eV or more. It missed 4 distances between lines of unlike elements by 0.34 eV on average, or 0.16% (HSE06 by 0.26 eV and PBEsol by 0.53 eV), and by 0.5 at most. That met our own marks. It had no case like this one, with such a species on this sort of substrate, so these values' errors may be larger. A transition metal's own line in a compound is less sure: r²SCAN missed 6 measured shifts of Ti, Cr, Fe and Co between gases by 0.45 eV on average, or 18% (HSE06 by 0.30 eV). The scale of Hf is set in a metallic crystal, and carries over to other materials less well. On such scales r²SCAN's binding energies of gases were off from measurements by -0.1 to +0.1 eV for Sn, -1.2 to -0.3 eV for Ti, -1.1 to -0.3 eV for Cr, +0.3 to +0.4 eV for Fe and +0.2 to +0.9 eV for Co (at most 0.3%), and no other element was tested. A distance between such a line and another element's has that error too, and shifts between like compounds should be surer. On the molecules by which we chose the PAW files, r²SCAN's shifts differed on average from those of all-electron PySCF, whose whole core relaxes, by 0.03 eV for O (2%; 8 molecules; 0.05 eV in the final-state part alone), 0.05 eV for C (1%; 10 molecules; 0.03 eV in the final-state part alone) and 0.04 eV for Hf (2%; 3 molecules; 0.25 eV in the final-state part alone). In tests on a few insulators and semiconductors, a line moved by 0.03 eV on average and 0.16 at most with the holes twice as far apart, at the same coverage (21 holes, in PBEsol); by 0.03 eV on average and 0.10 at most with a thicker slab (9 holes, in PBEsol); by 0.01 eV on average and 0.08 at most with a finer k-mesh (15 holes, in PBEsol); by 0.03 eV on average and 0.13 at most with a cutoff of 600 eV and exact projectors (9 holes, in r²SCAN). Between our thin slabs of one compound, the distance of the substrate's own lines from each other varies by up to about 0.4 eV (0.7 in SrTiO₃). No shift of a surface species from a free molecule was checked against measurements, and such a one also has the error of the face's vacuum level. The lines are for this coverage, and include the field of the species in the other cells. In three PBEsol tests outside metals, a quarter of the coverage moved a line by 0.14 to 0.37 eV, or 14 to 27% of the species' change to the vacuum level. A line also depends on its structure: bonds 0.02 Å shorter moved one molecule's Hf 4f by 0.22 eV.", "substrate": {"about": "Its own lines are of a hole on one atom near the clean slab's middle, which is only 6 Å under its outermost atoms, moved by their initial-state shifts to the mean of that element's atoms there.", "binding_energy_eV": {"Hf 4f7/2": {"r²SCAN": 20.53, "HSE06": 20.5, "PBEsol": 20.19}, "O 1s": {"r²SCAN": 534.35, "HSE06": 534.35, "PBEsol": 534.51}}, "standard_deviation_of_those_atoms'_levels_in_r²SCAN_eV": {"Hf": 0.2, "O": 0.3}, "electronic_permittivity_in_the_slab's_middle_in_r²SCAN": 4.4, "change_of_the_vacuum_level_from_the_clean_face's_in_r²SCAN_eV": -0.19}, "lines": [{"line": "O 1s", "atom": "O1", "which_is": "O in AcOH, bonded to C, and to Hf of the surface", "atoms_like_it_with_itself": 1, "bond_lengths_ang": {"C": [1.24], "surface Hf": [2.34]}, "height_over_the_clean_face's_outermost_heavy_atom_ang": -1.4, "binding_energy_eV": {"r²SCAN": 537.33, "HSE06": 537.34, "PBEsol": 537.29}, "shifts": [{"from": "the substrate's own line", "eV": {"r²SCAN": 2.98, "HSE06": 2.99, "PBEsol": 2.78}, "initial-state_part_in_r²SCAN_eV": 1.72, "final-state_part_in_r²SCAN_eV": 1.26}, {"from": "free AcOH's O bonded to C", "eV": {"r²SCAN": -0.86, "HSE06": -0.86, "PBEsol": -0.97}, "initial-state_part_in_r²SCAN_eV": 0.78, "final-state_part_in_r²SCAN_eV": -1.64}], "in_r²SCAN": {"bader_charge_without_and_with_the_hole_e": [-1.25, -0.72], "species'_gain_of_bader_electrons_with_the_hole": 0.15, "correction_for_the_hole's_images_already_included_eV": 2.65}}, {"line": "C 1s", "atom": "C2", "which_is": "C in AcOH, bonded to 2 O and C", "atoms_like_it_with_itself": 1, "bond_lengths_ang": {"O": [1.24, 1.3], "C": [1.49]}, "height_over_the_clean_face's_outermost_heavy_atom_ang": -0.9, "doubt": "Its energy was slow to settle, probably as electrons drifted into a level that the hole pulls down. So every functional's value may include some or all of that transfer, and a measured line may be split, or lie higher. ", "binding_energy_eV": {"r²SCAN": 293.88, "HSE06": 294.33, "PBEsol": 293.73}, "shifts": [{"from": "free AcOH's C bonded to 2 O and C", "eV": {"r²SCAN": -1.38, "HSE06": -1.15, "PBEsol": -1.44}, "initial-state_part_in_r²SCAN_eV": 0.66, "final-state_part_in_r²SCAN_eV": -2.04}], "in_r²SCAN": {"bader_charge_without_and_with_the_hole_e": [1.62, 0.43], "species'_gain_of_bader_electrons_with_the_hole": 0.37, "correction_for_the_hole's_images_already_included_eV": 2.56}}, {"line": "O 1s", "atom": "O3", "which_is": "O in AcOH, bonded to H and C", "atoms_like_it_with_itself": 1, "bond_lengths_ang": {"H": [1.04], "C": [1.3]}, "hydrogen_bonds": ["donated to O, 1.51 Å from the H"], "height_over_the_clean_face's_outermost_heavy_atom_ang": -1.1, "binding_energy_eV": {"r²SCAN": 538.24, "HSE06": 538.27, "PBEsol": 538.16}, "shifts": [{"from": "the substrate's own line", "eV": {"r²SCAN": 3.89, "HSE06": 3.92, "PBEsol": 3.64}, "initial-state_part_in_r²SCAN_eV": 2.51, "final-state_part_in_r²SCAN_eV": 1.38}, {"from": "free AcOH's O bonded to H and C", "eV": {"r²SCAN": -1.89, "HSE06": -1.88, "PBEsol": -1.98}, "initial-state_part_in_r²SCAN_eV": -0.05, "final-state_part_in_r²SCAN_eV": -1.84}], "in_r²SCAN": {"bader_charge_without_and_with_the_hole_e": [-1.25, -0.74], "species'_gain_of_bader_electrons_with_the_hole": 0.17, "correction_for_the_hole's_images_already_included_eV": 2.65}}, {"line": "C 1s", "atom": "C4", "which_is": "C in AcOH, bonded to 3 H and C", "atoms_like_it_with_itself": 1, "bond_lengths_ang": {"H": [1.09, 1.09, 1.1], "C": [1.49]}, "height_over_the_clean_face's_outermost_heavy_atom_ang": 0.0, "binding_energy_eV": {"r²SCAN": 290.7, "HSE06": 290.78, "PBEsol": 290.59}, "shifts": [{"from": "free AcOH's C bonded to 3 H and C", "eV": {"r²SCAN": -0.87, "HSE06": -0.82, "PBEsol": -0.97}, "initial-state_part_in_r²SCAN_eV": 0.34, "final-state_part_in_r²SCAN_eV": -1.21}], "in_r²SCAN": {"bader_charge_without_and_with_the_hole_e": [0.07, -1.11], "species'_gain_of_bader_electrons_with_the_hole": 0.11, "correction_for_the_hole's_images_already_included_eV": 2.85}}, {"line": "Hf 4f7/2", "atom": "Hf5", "which_is": "surface Hf bonded to 6 O, and to O of the species", "atoms_like_it_with_itself": 1, "bond_lengths_ang": {"O": [2.01, 2.06, 2.1, 2.13, 2.21, 2.25], "species O": [2.34]}, "height_over_the_clean_face's_outermost_heavy_atom_ang": -3.2, "binding_energy_eV": {"r²SCAN": 20.91, "HSE06": 20.9, "PBEsol": 20.55}, "shifts": [{"from": "the substrate's own line", "eV": {"r²SCAN": 0.38, "HSE06": 0.41, "PBEsol": 0.36}, "initial-state_part_in_r²SCAN_eV": 0.28, "final-state_part_in_r²SCAN_eV": 0.1}], "in_r²SCAN": {"bader_charge_without_and_with_the_hole_e": [2.65, 2.79], "correction_for_the_hole's_images_already_included_eV": 2.37}}], "agreement_of_the_functionals": {"shifts_whose_sign_they_agree_on": 7, "shifts_whose_sign_they_disagree_on": 0, "their_mean_span": "0.17 eV, or 10% of the shifts' mean size"}, "clean_face's_top_atoms'_binding_energies_in_r²SCAN_eV": ["O bonded to H and 2 Hf, 2.6 Å deep: 535.39", "O bonded to H and 2 Hf, 1.3 Å deep: 536.52", "Hf bonded to 6 O, 3.3 Å deep: 20.79", "O bonded to H and Hf, 1.5 Å deep: 535.20", "Hf bonded to 7 O, 3.3 Å deep: 20.74", "O bonded to 3 Hf, 3.4 Å deep: 534.43", "O bonded to 4 Hf, 3.5 Å deep: 533.94", "O bonded to 4 Hf, 3.2 Å deep: 534.44"], "structure": {"about": "In Å, with z along the outward normal. The atoms with lines are numbered, and the rest of the species and the slab's nearest atoms follow.", "cell_ang": [[11.045, 0.0, 0.0], [-0.301, 10.819, 0.0], [0.0, 0.0, 24.0]], "atoms": ["O1 0.00 0.00 0.00", "C2 1.08 0.34 0.50", "O3 2.20 -0.28 0.29", "C4 1.19 1.55 1.38", "Hf5 -0.54 -1.31 -1.86", "H 1.96 1.41 2.13", "H 0.23 1.78 1.83", "H 1.49 2.39 0.74", "H 2.03 -1.01 -0.43", "O 1.53 -1.77 -1.64", "O -1.47 -1.83 -3.56", "O 0.40 0.22 -2.86", "O -2.09 -1.70 -0.49", "O -1.94 0.38 -2.05", "O -0.17 -3.50 -2.25", "H -2.19 -2.64 -0.26", "O 4.14 -0.25 -2.06", "Hf 2.32 -0.41 -3.16", "H -6.74 2.65 0.55", "H -2.55 1.41 0.99", "O 3.32 3.55 -1.28", "Hf 2.00 -3.72 -2.36", "Hf -3.56 -0.16 -1.04", "O 3.87 -3.68 -1.25", "H -5.73 -1.51 0.30", "Hf -0.77 -3.57 -4.35", "Hf -0.98 1.64 -3.49", "O 3.32 -2.39 -3.39", "Hf 1.76 3.67 -2.54", "O -6.08 2.09 0.13", "O -0.17 3.21 -2.30"]}, "run_times": ["the ground state of a slab in VASP, in PBEsol and then r²SCAN and then HSE06, with its answer to a field (113 atoms): 1,980 s on 16 vCPUs (Intel Xeon).", "a core hole of a slab in VASP, in PBEsol and then r²SCAN and then HSE06, 5 runs (113 atoms): 1,161 to 1,586 s each on 16 vCPUs (AMD EPYC, Intel Xeon)."]}